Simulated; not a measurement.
{"formula": "IrZn4", "space_group": "I4/m", "property": "electric field gradients and quadrupole couplings", "method": {"name": "r²SCAN", "program": "dft", "known_error": "These runs use's own PAW data, which differ from the ground state's."}, "notes": ["The gradients are for atoms at rest. Vzz is the tensor's principal value of largest size. A coupling is the size of eQVzz/h, for the isotope's tabulated quadrupole moment Q (Stone, IAEA, INDC(NDS)-0833, 2021).", "Spin–orbit coupling is left out, which can move the gradients at and beside Ir. In our tests it moved some heavy elements' by next to nothing, and Bi's in Bi₂Se₃ by over half."], "caution": "Some of these results are doubtful; see the notes after them.", "values": {"sites": {"Ir": {"Vzz_1e21_V_per_m2": 11.4, "asymmetry": 0.0, "Vzz_axis": "along c", "isotope": "191Ir", "quadrupole_coupling_size_MHz": 224, "highest_NQR_line_MHz": 112}, "Zn": {"Vzz_1e21_V_per_m2": 5.81, "asymmetry": 0.84, "isotope": "67Zn", "quadrupole_coupling_size_MHz": 17.1, "highest_NQR_line_MHz": 4.66}}}, "structure": {"cell": {"a": 6.052, "c": 3.755}, "sites": [["Ir", "2a", 0, 0, 0], ["Zn", "8h", 0.2057, 0.3952, 0]], "relaxed_in": "r²SCAN", "starting_structure": "a calculated one from the Alexandria database"}, "ground_state": {"method": "r²SCAN", "program": "dft", "energy_above_hull_meV_per_atom": 38, "magnetic_order": "none"}, "notes_on_the_results": {"notes": ["By Löwdin's projections in the DFT code, Ir's d orbitals hold 8.65 electrons, and dxy + dx²−y² − (dxz + dyz)/2 − dz² is −0.01, with z along the axis of Vzz. These counts move charge from anions to cations, so they compare only between sites with like neighbours, and to about 0.03 electron. A positive imbalance makes Vzz more positive, but uneven p orbitals, which aren't counted, often outweigh it.", "The gradient at Ir is less sure than the known error says.", "At Zn, a coarser mesh of k-points may change the gradient by up to a quarter, or by 0.04 × 10²¹ V/m² where it is small.", "Where the asymmetry is near 1, Vzz's sign and axis say little.", "The remaining notes are on the crystal's structure and ground state.", "Another structure of this formula, one built by analogy with a form of LiZn₄, in space group C2/c, lies 38 meV per atom below the crystal."]}, "run_times": {"this_property": ["r²SCAN single point with electric field gradients (5 atoms, 6,000 k-points): 42 s on 4 vCPUs (Intel Xeon).", "r²SCAN single point with electric field gradients on a coarser k-mesh as a check (5 atoms, 2,916 k-points): 16 s on 4 vCPUs (Intel Xeon).", "r²SCAN single point (5 atoms, 1,296 k-points): 15 s on 4 vCPUs (AMD EPYC).", "Together these used 4.9 vCPU-minutes."]}}